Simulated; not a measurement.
{"formula": "Cu2ZnO4", "space_group": "Fd-3m", "property": "surface energy and band edges", "of": {"face": "(3 1 1)", "terminations": ["3 O, with O at 0.20 Å beneath it as cut", "Cu, with 3 O at 0.56 Å beneath it as cut"]}, "method": {"name": "r²SCAN on a slab, with HSE06 for the band edges that are marked so", "program": "dft", "known_error": "Magnets with a gap are untested, and on ten faces of other crystals ionisation energies were on average 0.8 eV too low in r²SCAN and 0.4 eV off in HSE06, and up to 1.7 and 1.1 too low."}, "notes": ["The slab was started in the crystal's magnetic order, and no other was tried at the face.", "The band edges given are the crystal's own.", "The surface stress is rough: in our test on one face of a metal, it went from 0.8 to 1.9 N/m with the mesh and the thickness.", "The moments are sizes, for each element's outermost atoms, however deep those lie. Each is within a sphere whose radius is about 0.4 of its atom's shortest bond, so a change in that bond at the face changes the value by that alone.", "The cut breaks 15.9 Cu–O (1.98 Å) and 3.5 Zn–O (1.95 Å) bonds per nm², for the two new faces together.", "The slab's two sides differ, so its energy and stress are their means, and any pair of numbers is in the order of the terminations.", "The slab's atoms weren't shaken in DFT, so any distortion that orders the orbitals at the face may have been missed. In our tests with a U on six faces whose ions have a choice of orbitals, shaking lowered two surface energies, by 12 and 23%.", "The slab is bare and stoichiometric. A learned potential (PET-OMat) chose its cut and starting positions, from which r²SCAN relaxed it, with its middle held. A reconstruction may have been missed.", "The remaining notes are on the crystal's structure and ground state.", "A non-collinear magnetic order, of which none was calculated, may be lower.", "r²SCAN can choose the wrong magnetic order, or give one to a crystal that really has none."], "caution": "Some of these results are doubtful; see the notes after them.", "structure": {"origin_choice": 2, "cell": {"a": 8.268}, "sites": [["Cu", "16c", 0, 0, 0], ["Zn", "8b", 0.375, 0.375, 0.375], ["O", "32e", 0.239, 0.239, 0.239]], "relaxed_in": "r²SCAN", "starting_structure": "a calculated one from the Materials Project", "slab": {"atoms": 112, "thickness_A": 19.9, "surface_cell": {"a": 5.85, "b": 10.13, "gamma": 106.8}}}, "values": {"mean_surface_energy_J_per_m2": 1.39, "ionisation_energy_eV": [6.86, 6.29], "electron_affinity_eV": [6.52, 5.95], "ionisation_energy_hse06_eV": [7.47, 6.86], "electron_affinity_hse06_eV": [5.87, 5.26], "work_function_eV": [6.62, 6.05], "mean_tensile_surface_stress_averaged_over_directions_N_per_m": 2.1, "outer_atoms_move_out_from_slab_middle_A": [{"O": -0.04}, {"Cu": -0.58}], "moment_within_spheres_of_topmost_atoms_μB": [{"O": {"least": 0.04, "greatest": 0.45}, "Cu": 0.08}, {"O": 0.14, "Cu": 0.53}], "their_moment_within_spheres_in_the_crystal_μB": [{"O": 0.45, "Cu": 1.03}, {"O": 0.45, "Cu": 1.03}]}, "ground_state": {"method": "r²SCAN", "program": "dft", "energy_above_hull_meV_per_atom": 0, "magnetic_order": "ferromagnetic"}, "notes_on_the_results": {"notes": ["The slab has no gap. That may be because its faces have states of their own or charge passes between them, but also because its d or f electrons have filled other orbitals than in the crystal, so all its values are doubtful.", "HSE06 was run on a mesh that is coarse for a slab with no gap, so its band edges are less sure.", "Another cut of this face gives 1.29 J/m², as the mean of its two sides.", "The remaining notes are on the crystal's structure and ground state.", "Without a U, the gap in r²SCAN of a compound with moments on an open d shell can be several times too narrow."]}, "run_times": {"this_property": ["The learned potential PET-OMat, first guess at the structure, which DFT may not use (14 atoms): 8 s on 4 vCPUs (AMD EPYC).", "The learned potential PET-OMat, screening and relaxations of candidate slabs, 4 runs: from 81 s (at most 96 atoms, 1 face) to 5.4 min (at most 96 atoms, 6 faces) on 16 vCPUs (AMD EPYC), summing to 13 min.", "r²SCAN single point, 34 runs (spin-polarised): from 19 s (42 atoms, 16 k-points, cell with vacuum) to 11 min (112 atoms, 15 k-points, cell with vacuum) on 16 vCPUs (AMD EPYC), summing to 2.0 h.", "r²SCAN single point, 3 runs (14 atoms, spin-polarised): from 26 s (200 k-points) to 42 s (210 k-points) on 4 vCPUs (AMD EPYC), summing to 1.7 min.", "r²SCAN single point, 7 runs (spin-polarised, cell with vacuum): from 9.6 min (112 atoms, 60 k-points) to 16 min (140 atoms, 60 k-points) on 32 vCPUs (AMD EPYC), summing to 86 min.", "r²SCAN relaxation in a fixed cell, 17 runs (spin-polarised, cell with vacuum): from 28 s (42 atoms, 16 k-points, 6 steps) to 12 min (140 atoms, 12 k-points, 8 steps) on 16 vCPUs (AMD EPYC), summing to 76 min.", "r²SCAN relaxation in a fixed cell, 3 runs (28 k-points, spin-polarised, cell with vacuum): from 8.2 min (112 atoms, 6 steps) to 12 min (140 atoms, 8 steps) on 32 vCPUs (AMD EPYC), summing to 29 min.", "HSE06 single point with band energies (14 atoms, 4×4×4 k-mesh, bands at 2 k-points, spin-polarised): 24 s on 16 vCPUs (AMD EPYC).", "r²SCAN single point with band energies, 2 runs (14 atoms, bands at 1 k-point, spin-polarised): 9 s (4×4×4 k-mesh) and 10 s (5×5×5 k-mesh) on 4 vCPUs (AMD EPYC).", "r²SCAN single point with band energies, 2 runs (140 atoms, spin-polarised, cell with vacuum): 9.3 min (49 k-points, bands at 16 k-points) and 11 min (15 k-points, bands at 18 k-points) on 16 vCPUs (AMD EPYC).", "HSE06 single point, 2 runs (42 atoms, 16 k-points, spin-polarised, cell with vacuum): 4.2 to 4.7 h each on 16 vCPUs (AMD EPYC).", "HSE06 single point, 3 runs (spin-polarised, cell with vacuum): from 2.2 h (84 atoms, 6 k-points) to 5.0 h (70 atoms, 8 k-points) on 32 vCPUs (AMD EPYC), summing to 12 h.", "HSE06 single point, with its SCF unconverged, 2 runs (8 k-points, spin-polarised, cell with vacuum): 13 min (70 atoms) and 21 min (84 atoms) on 32 vCPUs (AMD EPYC).", "HSE06 single point, unfinished, 2 runs (84 atoms, spin-polarised, cell with vacuum): 5.0 h (8 k-points) and 5.0 h (9 k-points) on 32 vCPUs (AMD EPYC).", "Together these used 983 vCPU-hours.", "These runs were for 8 cuts of its faces together."]}}